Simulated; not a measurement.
{"formula": "V3Au", "space_group": "Cmmm", "property": "optical response and colour of a metal", "method": {"name": "r²SCAN", "program": "dft", "known_error": "In our tests on 21 metals, its reflectance near 633 nm missed the measured one by 4 percentage points in the median, but by 19 to 28 in copper, TiN and AuAl₂, and in an earlier test by 38 in VN."}, "notes": ["The spectrum is that of independent particles, without local fields or spin–orbit coupling. The free electrons' damping isn't calculated, but taken as 0.1 eV. The transitions between bands are smeared by 0.1 eV, and their lifetimes, which would smooth peaks and dips, are left out.", "A reflectance is a flat surface's at normal incidence, and the colour is that of its mirror reflection in daylight. They and ε are means over polarisations. The film is free-standing and has that mean ε, and the sunlight is AM1.5G. The sphere is far smaller than the wavelength, and a value for a range is a mean over photon energy. The dip is the lowest clear local minimum from 390 to 750 nm, and its place is only rough.", "The lowest plasmon is taken as the first energy at which ε₁ rises through zero with an ε₂ under 2, or under 5 if that zero is sharp. The strongest peak of energy loss can lie far higher. Over 8 eV ε₁ often grazes zero, so the plasmon can be many eV wide, and another zero could have counted. Its energy hasn't been tested against measurement.", "The remaining notes are on the crystal's structure and ground state.", "r²SCAN can give a metal moments that are too large, or that the real one lacks, and can choose the wrong order."], "caution": "Some of these results are doubtful; see the notes after them.", "values": {"unscreened_plasma_energy_of_free_electrons_eV": 2.82, "polarisation_of_plasmon_and_onset": "along b", "lowest_plasmon_eV": 11.11, "interband_onset_eV": null, "reflectance_percent": {"450 nm": 56, "550 nm": 57, "633 nm": 60, "650 nm": 61}, "permittivity_at_633_nm": {"ε1": -2.7, "ε2": 27}, "dip_in_reflectance": {"wavelength_nm": 480, "reflectance_percent": 55}, "interband_ε2": {"0.5 eV": 97, "0.75 eV": 70, "1 eV": 53, "1.25 eV": 46, "1.5 eV": 36, "2 eV": 26, "3 eV": 22, "5 eV": 7.4}, "plasmonic_quality_−ε1/ε2_at_633_nm": 0.1, "colour_CIELAB": {"L*": 80, "a*": 2, "b*": 2, "C*": 2}, "sunlight_absorbed_by_an_opaque_piece_percent": 38, "daylight_through_a_10_nm_film_percent": 18, "width_of_hyperbolic_range_eV": null, "absorption_of_a_small_sphere_in_water_um2_per_um3": {"400 to 700 nm": 11, "700 to 1350 nm": 3.6}, "mean_interband_ε2_from_800_to_2500_nm": 57}, "structure": {"cell": {"a": 3.197, "b": 4.293, "c": 8.499}, "sites": [["V", "2a", 0, 0, 0], ["V", "4l", 0, 0.5, 0.234], ["Au", "2d", 0, 0, 0.5]], "relaxed_in": "r²SCAN", "starting_structure": "a guess, made by putting other elements into another crystal's structure, and relaxing or resizing it with learned potentials"}, "ground_state": {"method": "r²SCAN", "program": "dft", "energy_above_hull_meV_per_atom": 108, "magnetic_order": "antiferromagnetic"}, "notes_on_the_results": {"notes": ["The free electrons' plasma energy is 2.82 eV (2.9 along a, 3.0 along b and 2.6 along c). The plasmon is given for light polarised along b, where the crystal conducts best. That polarisation's ε₁ first rises through zero at 0.34 eV, but with an ε₂ of 154 that is too damped to count as a plasmon. The lowest zero that is sharp, or has little loss, is the plasmon at 11.11 eV.", "For light polarised along b, the ε₂ of the transitions between bands is already over 1 at 0.3 eV, the lowest energy that is looked at, so no onset is given. A clear window, in which it stays under 1 just above the plasmon, is looked for only where the plasmon lies under 5 eV.", "At 633 nm, by axis, ε is 0.42 + 27i along a, −2.6 + 25i along b and −5.8 + 27i along c. Depending on the polarisation, it reflects 58% along a, 59% along b and 63% along c, a contrast of 5 points.", "The absorption of a small sphere of it in water has no strong, clear peak between 0.5 and 5 eV, but rises to 63 μm² per μm³ by 5 eV. The sphere's plasmon needs ε₁ near −3.5 and a small ε₂.", "From 0.3 eV, the lowest energy that is looked at, to 3.07 eV, ε₁ is negative for one polarisation and positive for another. But to count as hyperbolic it has to be larger in size than ε₂ in both, and no such range is 0.05 eV wide. Within that stretch it comes nearest at 0.96 eV, where ε is 2.4 + 56i along a, −15 + 60i along b and 13 + 52i along c.", "r²SCAN puts the filled d bands of Au too high, so any transitions from them begin too low, in a true metal by some tenths of an eV. These are the figures of the magnetic order that is given, and can change much with that order. The plasma energy and colour can be far off if the moments are false. Its magnetic order, with its orbitals, has less symmetry than the structure, and so adds to any difference between polarisations. Domains, or warmth, would average that part out.", "The order of its spins splits polarisations that the structure makes alike, so its contrast between polarisations and any hyperbolic range may owe something to that order, and aren't given as values.", "The remaining notes are on the crystal's structure and ground state.", "The crystal lies 108 meV per atom above another structure of this formula, one from the Materials Project in space group Pm-3n.", "In its magnetic order, a distortion strains the crystal by up to 0.5%, which is averaged out in the structure that is given."]}, "run_times": {"this_property": ["r²SCAN single point with independent-particle optics (8 atoms, 1,936 k-points, 968-point k-mesh for the optics, 126 bands, k·p interpolation between the k-points, spin-polarised): 3.9 min on 16 vCPUs (Intel Xeon)."]}}